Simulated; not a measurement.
{"fragment": "Al(N(CH3)2)(iPr-amd)", "formula": "AlC10H23N3", "abbreviations": {"iPr-amd": "N,N'-diisopropylacetamidinate, C8H17N2"}, "face": "NiAl(100)", "about": "Part of a network of reactions for the thermal atomic layer deposition of NiAl on itself. The slab was cut from the crystal at rev-vdW-DF2's lattice (a = 2.881 Å), and is 8.6 Å thick, with its lowest 57% of atoms held and Al outermost. In rev-vdW-DF2 its surface energy is 26% above that of the lowest face that was tried, (110), at chemical potentials midway between those of the film's equilibria with its two neighbouring solids. In rev-vdW-DF2's tests of this slab with Cl, CO and an adatom, a finer k-mesh than the energies' moved an energy of adsorption by up to 0.02 eV (1.4%), a wider cell (where the site was the same) by 0.007 eV (0.4%), and more held layers by 0.03 eV (1.9%), where the percentages are of those energies' mean size.", "method": "Plane-wave PAW DFT. rev-vdW-DF2 made the structures and vibrations, from starts that learned potentials proposed, and r²SCAN+rVV10, optB88-vdW and RPBE are single points on those structures. optB88-vdW is close kin to rev-vdW-DF2, so their agreement shows little, and RPBE has no dispersion, so it binds large fragments too weakly. A star marks what is adsorbed. Each fragment is alone in its cell on a clean face, where a film that grows is crowded and rough. Energies are electronic, with no zero-point energy unless they say so. The slab is Al72Ni54, with its lowest 72 atoms held, in a cell of 1.49 nm² by 27.5 Å, with a dipole correction. Its k-mesh is 2×2 shifted for structures and 3×3 shifted for energies, which are extrapolated from a Gaussian smearing of 0.2 eV. Each energy had a search for lower electronic states. rev-vdW-DF2's also tested for a magnet, and the other methods have spin only where it found one. Free molecules and solids were relaxed in rev-vdW-DF2 too, in cells and meshes of their own, and each method has one cutoff for them and the slab. Atoms count as bonded within 1.22 times the sum of their covalent radii plus 0.1 Å, and hollows of different stacking aren't told apart. Wavenumbers are with the slab held still, so by the reduced mass the stretch of a bond to one of its atoms is too low, by up to about half where that atom is much the lighter.", "search": "The learned potential PET-MAD relaxed 112 starts, which were made by docking it at random sites. It then tried 96 changes to the lowest. Another learned potential relaxed 144 more starts. DFT relaxed 4 of the proposed structures.", "known_errors": ["Against 9 binding energies of H, O and small molecules on Ru, Rh and Ir, derived from measurements, the mean absolute error was 0.33 eV (29% of the mean size) in rev-vdW-DF2, 0.49 (43%) in r²SCAN+rVV10, 0.33 (29%) in optB88-vdW and 0.29 (25%) in RPBE. In rev-vdW-DF2, all of them were too strong. RPBE's error is mostly that of NH₃ and two alkanes, which it binds too weakly or not at all. In rev-vdW-DF2, 7 differences between them of over 0.2 eV (0.61 on average) were 25% off, and 100% had the right sign. So rev-vdW-DF2 missed our pass mark (0.2 eV and 25%, with differences under 50% off and 85% right in sign). Trends between faces are barely tested. No measured case had a halogen, a precursor or a large ligand, or was on Mo or a compound.", "In all 26 whole reactions that were checked against tabulated enthalpies (of metal halides, carbonyls and RuO₄), all four methods put the way from the gaseous precursor to the film too far uphill, by a mean 1.6 to 1.9 eV a molecule (47% to 57% of the mean size). Their spread doesn't show this error, and how it's shared among the steps is unknown.", "A random 75 early fragments were searched again, about three times as hard and from another seed. In rev-vdW-DF2 that found a state over 0.1 eV lower (3% of a mean formation energy) in 6 of them, by at most 0.8 eV. The larger ones among them had had about 50 to 65 starts on PET-MAD, where later ones have 112."], "formation_energy_eV": {"reaction": "Al(solid) + 10 CH4(g) + 3 NH3(g) → Al(N(CH3)2)(iPr-amd)* + 13 H2(g)", "rev-vdW-DF2": 4.82, "r²SCAN+rVV10": 5.79, "optB88-vdW": 4.31, "RPBE": 9.4, "range": "5.09 eV, 84% of their mean size (1.48 eV without RPBE)", "signs": "agree"}, "in_rev-vdW-DF2": {"bonded": "Al to 3 Al; C to 1 Al; N to 1 Al (×2)", "bonds_to_the_slab_Å": {"Al1–Al(s)": [2.49, 3.11, 3.12], "C6–Al(s)": [2.07], "N7–Al(s)": [2.02], "N18–Al(s)": [2.03]}, "own_bonds_Å": {"Al1–C6": 2.52, "C2–C6": 1.52, "Al1–N7": 1.99, "C6–N7": 1.57, "N7–C8": 1.51, "C8–C10": 1.53, "C8–C14": 1.53, "Al1–N18": 1.98, "C6–N18": 1.57, "N18–C19": 1.51, "C19–C21": 1.53, "C19–C25": 1.53, "Al1–N33": 1.81, "C29–N33": 1.45, "N33–C34": 1.45}, "bader_charge_e": "not given, as its basins were doubtful", "work_function_eV": {"clean": 4.24, "with_it": 3.55}, "largest_move_of_a_slab_atom_Å": 0.2, "poses_and_their_eV_above_it_on_the_structures_mesh": [["Al to 3 Al; C to 1 Al; N to 1 Al (×2)", 0.0], ["Al to 4 Al and 1 Ni; C to 1 Al; N to 2 Al; N to 1 Al (×2)", 0.0], ["Al to 4 Al and 1 Ni; C to 1 Al; N to 1 Al (×2); N to 2 Al", 0.21], ["Al to 4 Al and 1 Ni; N to 1 Al (×3)", 0.37]], "structure_Å": "Al1 0.00 0.00 2.28; C2 0.01 3.57 3.04; H3 0.01 3.20 4.07; H4 -0.87 4.23 2.92; H5 0.88 4.22 2.92; C6 0.00 2.50 1.95; N7 1.24 1.54 2.04; C8 2.21 1.71 3.18; H9 1.62 1.89 4.10; C10 3.02 0.43 3.40; H11 3.69 0.56 4.26; H12 2.37 -0.44 3.58; H13 3.65 0.22 2.52; C14 3.20 2.87 3.04; H15 4.00 2.60 2.33; H16 2.75 3.82 2.71; H17 3.70 3.06 4.01; N18 -1.23 1.54 2.05; C19 -2.21 1.72 3.18; H20 -1.61 1.90 4.09; C21 -3.19 2.89 3.03; H22 -2.74 3.83 2.70; H23 -3.69 3.08 4.00; H24 -4.00 2.62 2.32; C25 -3.02 0.44 3.40; H26 -3.65 0.23 2.52; H27 -3.69 0.58 4.26; H28 -2.38 -0.43 3.59; C29 0.00 -0.29 5.19; H30 0.90 -0.58 5.78; H31 -0.02 0.81 5.14; H32 -0.89 -0.60 5.78; N33 0.00 -0.87 3.87; C34 0.02 -2.32 3.93; H35 -0.87 -2.73 4.47; H36 0.02 -2.76 2.92; H37 0.92 -2.70 4.46; Al(s) 1.92 1.24 0.16; Al(s) -1.91 1.25 0.16; Al(s) 0.00 -0.94 -0.03; Al(s) 0.00 3.32 0.05"}, "run_times": ["a search for a fragment's poses with the learned potential PET-MAD (163 atoms): 1,594 s on 16 vCPUs (AMD EPYC).", "relaxations with a learned potential, and not DFT (163 atoms): 37 s on one shared H100.", "rev-vdW-DF2 relaxation of a slab, 5 runs (126 to 163 atoms): 69 to 454 s each on 16 vCPUs (AMD EPYC, Intel Xeon).", "rev-vdW-DF2 single point on a slab, with a search for lower electronic states, 4 runs (126 to 163 atoms): 41 to 1,505 s each on 16 vCPUs (AMD EPYC, Intel Xeon).", "r²SCAN+rVV10 single point on a slab, with a search for lower electronic states, 2 runs (126 to 163 atoms): 237 to 311 s each on 16 vCPUs (AMD EPYC, Intel Xeon).", "optB88-vdW single point on a slab, with a search for lower electronic states, 2 runs (126 to 163 atoms): 259 to 411 s each on 16 vCPUs (Intel Xeon).", "RPBE single point on a slab, with a search for lower electronic states, 2 runs (126 to 163 atoms): 107 to 196 s each on 16 vCPUs (AMD EPYC, Intel Xeon).", "rev-vdW-DF2 force constants of an adsorbate by finite differences in the DFT code, 7 runs (163 atoms): 1,019 to 2,313 s each on 16 vCPUs (AMD EPYC, Intel Xeon)."]}